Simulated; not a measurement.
{"formula": "Ca3AlP3", "space_group": "Pnma", "property": "point defect", "of": {"defect": "Al vacancy"}, "method": {"name": "HSE06 supercell at one k-point, with the atoms held where r²SCAN left them after a search in PBEsol, and corrected for its size", "program": "VASP 6.6.1, with our DFT code for the band gap and the permittivities, and pydefect 0.10.1 for the correction", "known_error": "This sort of defect wasn't checked systematically, but donors' levels deeper than 0.1 eV were 0.3 eV from measured ones on average, and anion vacancies' 0.5 eV; it binds localised holes less deeply than our study in r²SCAN, by up to 2 eV in the widest gaps."}, "notes": ["Charges from +3 to −3 were calculated, in a supercell of 84 atoms whose images lie 12.0 Å apart. There, at one mean-value k-point, away from Γ, VASP relaxed 50 defect structures with PBEsol, and then, with r²SCAN, the best at each charge that the defect held. A relaxation stops, often at its first step in the second functional, once it is predicted to gain under 4 meV more in the first or 8 meV in the second, and that gain is counted. One that runs out of steps may have up to 50 meV left. The size correction (after Kumagai and Oba) uses a static permittivity of 15.0 to 16.9 by axis.", "At a charge of −1 or above, the vacancy's holes can bond the anions around it in many ways. So further starting structures brought those anions together, or moved one towards the empty site. The most promising new structures, if any, were also relaxed in r²SCAN, and count where it finds them clearly lower. A still lower one isn't ruled out.", "The remaining notes are on the crystal's structure and ground state.", "The gap in r²SCAN is typically 20 to 30% too narrow, by our tests."], "caution": "Some of these results are doubtful; see the notes after them.", "structure": {"cell": {"a": 11.985, "b": 4.072, "c": 13.081}, "sites": [["Ca", "4c", 0.0716, 0.25, 0.1043], ["Ca", "4c", 0.2732, 0.25, 0.2902], ["Ca", "4c", 0.3548, 0.25, 0.001], ["Al", "4c", 0.0568, 0.25, 0.7027], ["P", "4c", 0.0414, 0.25, 0.3506], ["P", "4c", 0.0976, 0.25, 0.8822], ["P", "4c", 0.24, 0.25, 0.6271]], "relaxed_in": "r²SCAN", "starting_structure": "a calculated one from the Alexandria database"}, "values": {"host_band_gap_eV": 1.56, "stable_charges": [3, 2, 1, -2, -3], "transition_levels": [{"charges": "+3/+2", "above_valence_band_eV": 0.45, "below_conduction_band_eV": 1.11}, {"charges": "+2/+1", "above_valence_band_eV": 0.56, "below_conduction_band_eV": 1.0}, {"charges": "+1/-2", "above_valence_band_eV": 0.68, "below_conduction_band_eV": 0.88}, {"charges": "-2/-3", "above_valence_band_eV": 0.78, "below_conduction_band_eV": 0.78}]}, "ground_state": {"method": "r²SCAN", "program": "our DFT code", "energy_above_hull_meV_per_atom": 0, "magnetic_order": "none"}, "notes_on_the_results": {"notes": ["VASP then ran HSE06 on eight of the defect's structures and on the perfect cell, with the atoms held. Those are the states that were stable in r²SCAN or might become so, and the hybrid hasn't tested any other charge. The valence-band top is the perfect cell's highest level, moved by r²SCAN's step from its k-point to the true top, and the gap of 1.6 eV is HSE06's by our DFT code.", "As the Fermi level rises through the gap, the defect's charge goes from +3 to +2, then +1, then −2, then −3. (+3/+2) lies 0.45 eV above the valence-band top and 1.11 eV below the conduction-band bottom. (+2/+1) lies 0.56 eV above the valence-band top and 1.00 eV below the conduction-band bottom. (+1/−2) lies 0.68 eV above the valence-band top and 0.88 eV below the conduction-band bottom. It takes more than one electron at once (negative U), and there the charge 0 lies 0.29 eV higher and −1 lies 0.16 eV higher. (−2/−3) lies 0.78 eV above the valence-band top and 0.78 eV below the conduction-band bottom.", "Counting from the valence-band top, the study from r²SCAN's energies, in the same gap, has (+3/+2) at 0.40 eV; (+2/−2) at 0.58 eV; (−2/−3) at 0.87 eV. That study's energy at a charge of −2 isn't plain r²SCAN's, whose self-interaction tends to spread a carrier. The trapped hole's energy is taken from its orbital, as calculated in the same structure without that carrier.", "At a charge of −3, its 4 nearest P (at first 2.40 to 2.45 Å away) move by 0.1 to 0.4 Å outwards. At a charge of −2, with one unpaired electron and 63% of the atoms' spin on one P, its 4 nearest P (at first 2.40 to 2.45 Å away) move by 0.1 to 0.3 Å outwards. At a charge of +1, one P atom nearby moves 2.6 Å, into the empty site, and then has 2 P at 2.29 Å. At a charge of +2, with one unpaired electron and 66% of the atoms' spin on three P, one P atom nearby moves 2.4 Å, into the empty site, and then has 3 P at 2.25 to 2.41 Å. At a charge of +3, one P atom nearby moves 2.4 Å, into the empty site, and then has 3 P at 2.22 to 2.31 Å.", "With self-interaction taken out, the study in r²SCAN traps a hole 0.87 eV from the valence-band top, at a charge of −2. Methods can differ by half an eV or more on such a carrier, even on one structure.", "At a charge of +2 and +3 it has in effect become P on Al's site beside a vacancy of P. No barrier to that change was calculated, so a plain vacancy may persist, with other levels. Only the nearest neighbours are listed, so longer bonds may be left out.", "The charge +2 is stable by only 0.06 eV, which is within this method's error, so it may not be stable at all.", "The remaining notes are on the crystal's structure and ground state.", "Learned potentials relaxed some other structures of this formula and put them higher, and DFT didn't calculate them, so one may still be lower."]}, "run_times": {"this_property": ["Our DFT code, r²SCAN single point (28 atoms, 20 k-points): 18 s on 4 vCPUs (AMD EPYC).", "Our DFT code, HSE06 single point (28 atoms, 24 k-points): 2.5 min on 32 vCPUs (AMD EPYC).", "Our DFT code, r²SCAN single point with band energies (28 atoms, 32 k-points, bands at 4 k-points): 25 s on 4 vCPUs (AMD EPYC).", "Our DFT code, r²SCAN DFPT Γ-point phonons, permittivity and Born charges with their ground state (28 atoms, 40 k-points, further k-points of its own for the field's response): 2.8 min on 16 vCPUs (AMD EPYC).", "pydefect, finite-size charge corrections, 70 runs: 2 to 8 s each on 4 vCPUs, summing to 3.5 min.", "Its runs, timed or not, include those on the perfect crystal, and the semilocal search for the defect's structures."]}}